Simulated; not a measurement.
{"formula": "ZnTe", "space_group": "F-43m", "property": "sound speeds, the Debye temperature, and rough estimates of the thermal conductivity", "method": {"name": "Christoffel's equation for sound, starting from the crystal as relaxed in SCAN", "program": "VASP 6.6.1", "run_in": "SCAN", "by_quantity": ["Debye temperature, longitudinal speed of sound, transverse speed of sound: SCAN, from the elastic constants"], "in_general": "The elastic constants, from strained cells in the ground state's own method, give the speeds and the Debye temperature. Cahill's model gives the conductivity of a glass, and Slack's formula a rough one for the crystal, with no scattering calculated and the anharmonicity guessed from Poisson's ratio. In our test on 51 measured crystals, with r²SCAN's elastic constants, Slack's was typically off by a factor of 2.6, either way. The ground state's own program gives the stresses. Our own scripts fit the elastic constants to them, and apply the published formulas."}, "values": {"longitudinal_sound_speed_of_a_polycrystal_in_km/s": 3.83, "shear_sound_speed_of_a_polycrystal_in_km/s": 2.11, "Debye_mean_of_the_sound_speeds_in_km/s": 2.33, "highest_sound_speed_in_any_direction_in_km/s": 4.07, "lowest_sound_speed_in_any_direction_in_km/s": 1.71, "acoustic_impedance_of_a_polycrystal_in_MRayl": 21.7, "Debye_temperature_from_the_elastic_constants_in_K": 228, "least_lattice_thermal_conductivity_at_300_K_by_Cahill's_model_in_W/(m_K)": 0.46, "lattice_thermal_conductivity_at_300_K_by_Slack's_formula_in_W/(m_K)": 8.3}, "structure": {"cell": {"a": 6.089}, "sites": [["Zn", "4a", 0, 0, 0], ["Te", "4c", 0.25, 0.25, 0.25]], "relaxed_in": "SCAN", "starting_structure": "a measured one from the Crystallography Open Database"}, "notes_on_the_results": {"notes": ["Sound, from the elastic constants by VASP's SCAN: in a polycrystal 3.83 km/s lengthwise and 2.11 in shear, from a bulk modulus of 49.4 GPa, a shear modulus of 25.3 GPa and a density of 5.68 g/cm³. Its acoustic impedance is 21.7 MRayl.", "The three waves' speeds in km/s are 3.55, 2.43 and 2.43 along a. Over all directions they range from 1.71 to 4.07.", "Debye temperature: 228 K, from a mean speed of 2.33 km/s, which is over the single crystal's directions and weights the slowest waves most.", "Cahill's model gives 0.46 W/(m K) at 300 K for the conductivity that its lattice would have as a glass, which is roughly the least that it could have.", "Slack's formula gives 8.3 W/(m K) at 300 K, for 2 atoms in the primitive cell and a Grüneisen parameter of 1.66, which is only guessed from Poisson's ratio, 0.28. No scattering of phonons was calculated."]}, "run_times": {"this_calculation": ["The learned potential PET-OMat, finite-difference Hessian to precondition DFT's relaxation, 2 runs (2 atoms): 8 to 10 s each on 4 vCPUs (AMD EPYC).", "VASP, SCAN relaxation in a fixed cell for the elastic constants, 2 runs (2 atoms, 7×7×7 k-mesh): 2.9 min (2 steps) and 3.8 min (3 steps) on 4 vCPUs (AMD EPYC).", "Together these used 28 vCPU-minutes."]}}